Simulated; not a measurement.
{"formula": "CuCl", "space_group": "F-43m", "property": "the optical frequencies, with the atoms that move in each", "method": {"name": "lattice dynamics at Γ, starting from the crystal as relaxed in AM05", "program": "VASP 6.6.1", "run_in": "AM05", "as_run": ["VASP calculated the vibrations at Γ from displacements in AM05, for the relaxed crystal."], "in_general": "The harmonic frequencies at the zone centre of the primitive cell are calculated in the ground state's own method and magnetic order, for a metal or an insulator. They leave out the longitudinal shift, anharmonicity and the rest of the zone, so they can't show that a crystal is stable. Against 15 or more crystals' measurements, r²SCAN's and HSE06's highest frequency was typically 2 or 3% off, more if soft. Our DFT code gives the force constants, or VASP the forces on displaced atoms, from which our own scripts take them. The scripts impose the crystal's symmetry and the acoustic sum rule, and find the modes."}, "notes": ["VASP calculated the vibrations at Γ from displacements in AM05, for the relaxed crystal."], "values": {"lowest_optical_vibration_at_Γ_in_cm⁻¹": 154, "highest_vibration_at_Γ_without_the_longitudinal_shift_in_cm⁻¹": 154}, "structure": {"cell": {"a": 5.324}, "sites": [["Cu", "4a", 0, 0, 0], ["Cl", "4c", 0.25, 0.25, 0.25]], "relaxed_in": "AM05", "starting_structure": "a measured one from the Crystallography Open Database"}, "notes_on_the_results": {"notes": ["Optical vibrations at Γ in cm⁻¹: 154 (×3). Its kinetic energy is 64% Cl and 36% Cu. In a polar crystal these are the transverse frequencies.", "Each element's frequency in cm⁻¹, if one of its atoms moved in every primitive cell, all in step, with the other atoms held, as a root mean square over sites and directions: Cu 92 and Cl 123. That leaves out the forces between an atom and its own copies, the nearest 3.8 Å away, so an atom that moved alone could be far faster. The root mean square of all the frequencies at Γ, with the three acoustic ones as zero, is 109 cm⁻¹."]}, "run_times": {"this_calculation": ["VASP, AM05 forces in one displaced cell for Γ phonons, 2 runs (2 atoms, 1,024 k-points): 28 s each on 16 vCPUs (AMD EPYC)."]}}